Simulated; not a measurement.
{"reaction": "HfCp2Cl2 + HF → HfCp2FCl + HCl", "what": "Exchange of Cl in dichlorobis(cyclopentadienyl)hafnium with HF, in the gas", "ligands": {"Cp": "cyclopentadienyl"}, "about": "Each species is calculated as one uncharged molecule in vacuum, in its lowest form found, whatever its form in a real solid, liquid or vapour. Molecules are chosen to fill series, and some have never been made.", "series": ["Exchange of Cl in MCp2Cl2 with HF, in the gas", "Exchange of Cl in HfCp2Cl2 with a co-reactant, in the gas"], "method": {"program": "The DFT code, in Gaussian basis sets, with all electrons and scalar relativity (X2C).", "structures": "Shapes, conformers and spins were searched with the learned potential OrbMol-v2. The lowest few of each spin were then relaxed in PBE0-D3(BJ), which also gave the harmonic vibrations. That used x2c-TZVPPall on C and H, and the energies' basis on other atoms.", "energies": "Single points on those structures, each with a search for lower electronic states, in x2c-TZVPPall (quadruple zeta from K on) with added diffuse functions, and with no counterpoise correction. Open shells are unrestricted, and so is a singlet where that lowers it. Each species has the spin that is lowest in ωB97M-V, which is the main method. ωB97M(2) is a double hybrid.", "CCSD(T)": "On restricted Hartree–Fock orbitals, in x2c-TZVPPall, plus MP2's change on going to x2c-QZVPPall with added diffuse functions. Hf to Hg instead have cc-pwCVTZ-PP and cc-pwCVQZ-PP, with core potentials. The valence is correlated, with any shells just under it, and the rest is frozen. It isn't extrapolated to a complete basis.", "thermal_terms": "An ideal gas at 1 bar, of rigid rotors with PBE0-D3(BJ)'s unscaled harmonic vibrations. The entropy of modes under about 100 cm⁻¹ is damped by Grimme's formula. Only one conformer counts, so entropies and free energies of floppy molecules are rough. All the methods share these terms, and the spin–orbit shift.", "charges_and_bond_orders": "Intrinsic charges and spin populations come from the DFT code's own form of intrinsic atomic orbitals, and bond orders are Wiberg–Mayer indices in similar orbitals.", "spin_orbit_coupling": "Its shift is that of self-consistent two-component PBE0, in a triple-zeta basis with spin–orbit core potentials on heavy atoms. A light degenerate radical has its first-order lowering instead, and a free F, Cl or Br atom has its hydride's shift plus that lowering (an atom's from the DFT code's built-in PBE atom)."}, "check_against_measurements": "On 30 measured exchange enthalpies (nearly all the mean, per ligand, of replacing all of a centre's halides, methyls or hydrides with HF or water), ωB97M-V is off by a mean of 5 kJ/mol (11%), and passes the marks that were set beforehand. Its changes between like molecules are 19% off, and 58 of the 58 clear ones have the right sign. The other methods' mean errors are PBE0-D3(BJ) 15% on 32, r²SCAN-D4 10% on 32, ωB97M(2) 9.7%, CCSD(T) 7.6%. Cases that the two ωB97M functionals were probably fitted to don't count for those.", "check_of_the_search": "Of 139 random reactions that were searched again, with 2.5 times the effort and other random starts, 0 of 263 species and 2 of 32 saddles came out over 4 kJ/mol lower. The largest fall in a barrier was 41 kJ/mol (13%). The reaction enthalpies moved by a mean of 0.1 kJ/mol (0.04%). That leaves out 1 whose repeat hadn't ended.", "products_less_reactants": {"enthalpy_at_298_K_kJ_per_mol": {"ωB97M-V": -12.4, "PBE0-D3(BJ)": -5.3, "r²SCAN-D4": -18.9, "ωB97M(2)": -7.9, "CCSD(T)": -11.6}, "agreement": "The 5 values agree on its sign. They span 14 kJ/mol, or 110% of ωB97M-V's.", "its_parts_kJ_per_mol": {"ωB97M-V electronic energy": -6.0, "spin–orbit shift": 0.0, "PBE0-D3(BJ) zero-point energy": -5.7, "heating to 298 K": -0.7}, "PBE0-D3(BJ)_entropy_at_298_K_J_per_mol_K": 12, "ωB97M-V_Gibbs_energy_at_1_bar_kJ_per_mol": {"298 K": -16, "500 K": -18, "700 K": -21}, "D3(BJ)_dispersion's_part_of_PBE0's_value_kJ_per_mol": 8.1}, "barrier": {"path": "One step, in the reactant's spin, in which one molecule of the co-reactant binds to the centre, and passes a hydrogen to the leaving ligand's donor atom. No other mechanism was searched, and one may be faster. Any complex of the two reactants isn't calculated here. Where a Lewis acid meets a base such as NH3 or H2O, the barrier from their complex can be higher by 100 kJ/mol or more.", "search": "It's the lowest found in 32 tries with the learned potential OrbMol-v2, refined in PBE0-D3(BJ). Only the potential's own saddle, which lies close by, was followed downhill to both sides.", "check_against_measurements": "This kind of step is unchecked, as the check had no such case. A check on 9 measured activation energies (of β-hydride elimination from alkyls of B, Al and Ga, and of the decay of SiH4, Si2H6 and GeH4) missed its marks, as only 5 gave a saddle in PBE0. With ωB97M-V added for such saddles, 9 of the same cases give one, and ωB97M-V is off by a mean of 10 kJ/mol (6.3%), and most on Si2H6, whose saddle lies under its products. Its changes between like molecules are 83% off, and too few are clear for a verdict.", "from_the_separate_reactants_to_the_saddle_without_tunnelling": {"enthalpy_at_298_K_kJ_per_mol": {"ωB97M-V": 17.8, "PBE0-D3(BJ)": 19.0, "r²SCAN-D4": 9.0, "ωB97M(2)": 23.8, "CCSD(T)": 25.6}, "agreement": "The 5 values agree on its sign. They span 17 kJ/mol, or 93% of ωB97M-V's.", "its_parts_kJ_per_mol": {"ωB97M-V electronic energy": 22.9, "spin–orbit shift": 0.3, "PBE0-D3(BJ) zero-point energy": 0.6, "heating to 298 K": -6.0}, "PBE0-D3(BJ)_entropy_at_298_K_J_per_mol_K": -154, "ωB97M-V_Gibbs_energy_at_1_bar_kJ_per_mol": {"298 K": 64, "500 K": 96, "700 K": 128}, "D3(BJ)_dispersion's_part_of_PBE0's_value_kJ_per_mol": -7.0}, "saddle_in_PBE0-D3(BJ)": {"imaginary_wavenumber_cm⁻¹": 136, "breaking": [{"bond": "F–H", "length_Å": 1.086, "order": 0.41}, {"bond": "Hf–Cl", "length_Å": 3.011, "order": 0.26}], "forming": [{"bond": "Cl–H", "length_Å": 1.596, "order": 0.43}, {"bond": "Hf–F", "length_Å": 2.174, "order": 0.36}], "moving_hydrogen's_intrinsic_charge_e": 0.36, "centre's_intrinsic_charge_e": 1.35, "atoms_Å": "Hf 0.000 0.000 0.000; C -2.186 -0.074 -1.210; C -1.647 -1.370 -1.286; C -0.459 -1.309 -2.046; C -0.294 0.028 -2.478; C -1.350 0.790 -1.956; H -3.068 0.220 -0.665; H -2.076 -2.256 -0.849; H 0.204 -2.129 -2.271; H 0.535 0.398 -3.058; H -1.478 1.856 -2.056; C 1.614 -0.936 1.656; C 0.621 -0.291 2.407; C -0.596 -0.987 2.212; C -0.339 -2.075 1.356; C 1.021 -2.032 0.986; H 2.642 -0.626 1.556; H 0.741 0.611 2.984; H -1.550 -0.719 2.636; H -1.055 -2.817 1.046; H 1.527 -2.710 0.318; Cl 2.656 -0.450 -1.346; Cl -1.210 1.839 1.023; F 1.439 1.605 -0.280; H 2.154 0.951 -0.772"}}, "rates": {"method": "Transition-state theory for this one path, with no tunnelling or recrossing, for a free precursor molecule in 100 Pa of the co-reactant. It's capped where the step or its reverse would outrun the collisions of hard spheres 5 Å across. Where the two bind by over about 90 kJ/mol, most of the precursor can be held as their complex, and reacts more slowly than this. It's the forward rate alone, in the high-pressure limit, so a small molecule at a reactor's pressure can be far slower, and a surface far faster. The rates aren't checked against measurements, and an error of 10 kJ/mol changes one 8-fold at 300 °C. The methods share their entropies, whose error can be tenfold too, and isn't in the spread.", "200 °C": {"log10_of_the_rate_per_s": {"ωB97M-V": -0.1, "PBE0-D3(BJ)": -0.2, "r²SCAN-D4": 0.9, "ωB97M(2)": -0.8, "CCSD(T)": -1.0}, "spread_across_methods_in_powers_of_ten": 1.8, "in_ωB97M-V": {"set_by": "the saddle", "ΔH_kJ_per_mol": 16, "log10_of_the_prefactor_of_exp(−ΔH/RT)_per_s": 1.7}}, "300 °C": {"log10_of_the_rate_per_s": {"ωB97M-V": 0.3, "PBE0-D3(BJ)": 0.2, "r²SCAN-D4": 1.1, "ωB97M(2)": -0.3, "CCSD(T)": -0.4}, "spread_across_methods_in_powers_of_ten": 1.5, "in_ωB97M-V": {"set_by": "the saddle", "ΔH_kJ_per_mol": 16, "log10_of_the_prefactor_of_exp(−ΔH/RT)_per_s": 1.8}}, "400 °C": {"log10_of_the_rate_per_s": {"ωB97M-V": 0.6, "PBE0-D3(BJ)": 0.5, "r²SCAN-D4": 1.2, "ωB97M(2)": 0.1, "CCSD(T)": 0.0}, "spread_across_methods_in_powers_of_ten": 1.3, "in_ωB97M-V": {"set_by": "the saddle", "ΔH_kJ_per_mol": 16, "log10_of_the_prefactor_of_exp(−ΔH/RT)_per_s": 1.8}}}, "species": [{"species": "HfCp2Cl2", "name": "dichlorobis(cyclopentadienyl)hafnium", "formula": "C10H10Cl2Hf", "spin": "singlet", "starts_relaxed": {"by the learned potential": 32, "by DFT, until clearly higher": 1}, "in_PBE0-D3(BJ)": {"bonds_to_the_centre": [{"ligand": "Cp", "count": 2, "binds": "by 5 of its 5 possible donor atoms", "distances_Å": {"Hf–C": [2.48, 2.489, 2.502, 2.516, 2.519]}, "sum_of_those_bonds'_orders": 1.29, "ligand's_intrinsic_charge_e": -0.21}, {"ligand": "Cl", "count": 2, "distances_Å": {"Hf–Cl": 2.398}, "bond_order": 0.89, "relaxed_force_constant_N_per_m": 180, "ligand's_intrinsic_charge_e": -0.4}], "angles_degrees": {"Cl–Hf–Cl": [99], "Cl–Hf–Cp": [105, 106, 107], "Cp–Hf–Cp": [129]}, "centre's_charge_e": {"intrinsic": 1.22, "Bader": 2.26}, "dipole_moment_D": 4.44, "highest_filled_level_eV": -6.93, "orbital_gap_eV": 5.45, "zero_point_energy_kJ_per_mol": 452.5, "entropy_at_298_K_J_per_mol_K": 475, "strongest_harmonic_infrared_bands_[cm⁻¹,km/mol]": [[326, 41], [336, 34], [834, 283], [841, 58], [1042, 28]], "atoms_Å": "Hf 0.000 0.000 0.000; C -2.321 0.291 -0.889; C -2.117 -1.090 -0.726; C -1.111 -1.494 -1.638; C -0.727 -0.360 -2.385; C -1.455 0.743 -1.913; H -2.993 0.908 -0.315; H -2.633 -1.728 -0.026; H -0.726 -2.494 -1.762; H 0.038 -0.335 -3.143; H -1.348 1.764 -2.242; C 1.549 -0.573 1.898; C 0.324 -0.222 2.487; C -0.644 -1.168 2.089; C 0.004 -2.135 1.281; C 1.353 -1.761 1.155; H 2.470 -0.016 1.963; H 0.140 0.653 3.088; H -1.684 -1.169 2.377; H -0.457 -3.001 0.835; H 2.103 -2.269 0.570; Cl 2.063 0.312 -1.183; Cl -0.362 2.255 0.732"}}, {"species": "HF", "name": "hydrogen fluoride", "formula": "HF", "smiles": "F", "spin": "singlet"}, {"species": "HfCp2FCl", "name": "chlorobis(cyclopentadienyl)fluorohafnium", "formula": "C10H10ClFHf", "spin": "singlet", "starts_relaxed": {"by the learned potential": 32, "by DFT, until clearly higher": 1}, "in_PBE0-D3(BJ)": {"bonds_to_the_centre": [{"ligand": "Cp", "count": 1, "binds": "by 5 of its 5 possible donor atoms", "distances_Å": {"Hf–C": [2.484, 2.506, 2.515, 2.519, 2.52]}, "sum_of_those_bonds'_orders": 1.24, "ligand's_intrinsic_charge_e": -0.25}, {"ligand": "Cp", "count": 1, "binds": "by 5 of its 5 possible donor atoms", "distances_Å": {"Hf–C": [2.494, 2.501, 2.505, 2.514, 2.525]}, "sum_of_those_bonds'_orders": 1.24, "ligand's_intrinsic_charge_e": -0.25}, {"ligand": "F", "count": 1, "distances_Å": {"Hf–F": 1.925}, "bond_order": 0.8, "relaxed_force_constant_N_per_m": 344, "ligand's_intrinsic_charge_e": -0.5}, {"ligand": "Cl", "count": 1, "distances_Å": {"Hf–Cl": 2.405}, "bond_order": 0.86, "relaxed_force_constant_N_per_m": 179, "ligand's_intrinsic_charge_e": -0.42}], "angles_degrees": {"Cl–Hf–Cp": [106, 107], "Cl–Hf–F": [100], "Cp–Hf–Cp": [130], "Cp–Hf–F": [105, 106]}, "centre's_charge_e": {"intrinsic": 1.42, "Bader": 2.37}, "dipole_moment_D": 3.91, "highest_filled_level_eV": -6.91, "orbital_gap_eV": 5.87, "zero_point_energy_kJ_per_mol": 453.7, "entropy_at_298_K_J_per_mol_K": 474, "strongest_harmonic_infrared_bands_[cm⁻¹,km/mol]": [[300, 33], [329, 43], [586, 78], [830, 284], [837, 56]], "atoms_Å": "Hf 0.000 0.000 0.000; C -2.083 -1.042 -0.925; C -1.022 -1.358 -1.811; C -0.615 -0.162 -2.438; C -1.377 0.890 -1.911; C -2.292 0.344 -0.976; H -2.625 -1.744 -0.312; H -0.621 -2.342 -2.000; H 0.203 -0.063 -3.135; H -1.266 1.937 -2.144; H -3.003 0.906 -0.390; C -0.748 -1.372 1.953; C 0.015 -2.228 1.120; C 1.348 -1.778 1.141; C 1.414 -0.644 1.977; C 0.123 -0.405 2.489; H -1.805 -1.453 2.155; H -0.359 -3.080 0.574; H 2.167 -2.192 0.573; H 2.290 -0.041 2.159; H -0.158 0.410 3.136; F 1.696 0.233 -0.880; Cl -0.324 2.230 0.839"}}, {"species": "HCl", "name": "hydrogen chloride", "formula": "HCl", "smiles": "Cl", "spin": "singlet"}], "run_times": ["search over shapes, conformers and spins, with the learned potential OrbMol-v2, 4 runs (2 to 23 atoms): 9 to 113 s each on 4 vCPUs (AMD EPYC).", "PBE0-D3(BJ) relaxations and vibrations, in the DFT code, 2 runs (23 atoms): 215 to 223 s each on 16 vCPUs (AMD EPYC).", "single points in four functionals, with PBE0's charges and bond orders, in the DFT code, 3 runs (23 to 25 atoms): 106 to 136 s each on 16 vCPUs (AMD EPYC).", "PBE0-D3(BJ) relaxations and vibrations, in the DFT code, 2 runs (2 atoms): 4 s each on 4 vCPUs (AMD EPYC).", "single points in four functionals, with PBE0's charges and bond orders, in the DFT code, 2 runs (2 atoms): 8 to 9 s each on 4 vCPUs (AMD EPYC).", "PBE0 single points without and with spin–orbit coupling, in the DFT code, 3 runs (23 to 25 atoms): 17 to 27 s each on 8 vCPUs (AMD EPYC).", "CCSD(T) in a triple-zeta basis, and MP2 in a quadruple-zeta one, in the DFT code, 3 runs (23 to 25 atoms): 49 to 75 s each on one H200.", "PBE0 single points without and with spin–orbit coupling, in the DFT code, 2 runs (2 atoms): 3 s each on 4 vCPUs (AMD EPYC).", "CCSD(T) in a triple-zeta basis, and MP2 in a quadruple-zeta one, in the DFT code, 2 runs (2 atoms): 3 s each on 4 vCPUs (AMD EPYC).", "search for the saddle point, with the learned potential OrbMol-v2 (25 atoms): 617 s on 4 vCPUs (AMD EPYC).", "PBE0-D3(BJ) saddle search and vibrations, in the DFT code (25 atoms): 235 s on 16 vCPUs (AMD EPYC)."]}